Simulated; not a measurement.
{"series": "On bare bixbyite Y₂O₃(111), one Y atom takes one acnac after another", "what_changes": "their number", "about": "These values are gathered from the members' own records, and the series may have further members that aren't given here. A pair of members is compared in the methods that have both. The methods disagree on it if two put it in opposite orders, each by more than any stated margin, and it's otherwise too close to tell if one is within that margin. Signs are counted likewise. A percentage is null where the mean size is within the margin. Agreement between methods doesn't show that they're right.", "quantities": [{"quantity": "the energy to take up the last ligand from its acid, in eV", "methods_and_checks": ["A model of a step in thermal atomic layer etching. Materials and reagents are varied systematically, so this pair needn't be a known or workable etch. Each value is the energy of its equation's right side less the left, so a large positive one is a very unfavourable step. What isn't in square brackets is a gas. Each gas is the one written molecule, though some would condense or form dimers, as those of Al and Ga do strongly. Plane-wave PAW DFT, with no zero-point terms. Learned potentials proposed the structures, r²SCAN+rVV10 converged them, and any other method is a single point on those. RPBE has no dispersion term, so can put a state that dispersion binds, as it does a large adsorbed molecule, far too high. This sort missed our check against whether acetylacetone etches oxide powders continuously, a little or not at all, which tests only an order. Over 9 cases, the energy of an atom's whole removal from one flat face in r²SCAN+rVV10 put 7 of 20 like pairs (35%) in the measured order, where the mark was 75% and chance gives 50%. So these energies alone don't tell which oxides an acid etches. No other acid was tested. Split afterwards, 4 of 6 pairs of one valence were right, but only 3 of the other 14. The likely reason is that these energies lack the entropy of the gas that is used up, and so favour a metal that takes more ligands. With two or more ligands on the atom, one search alone can miss a far lower form. "], "members": [{"member": "1", "note": "[surface] + Hacnac → [Y with 1 acnac, 1 H]. acnac is 4-iminopent-2-en-2-olate. By a learned potential, the surface with 1 acnac on its Y atom and 1 H on its O atoms is metastable by about 0.6 eV.", "r²SCAN+rVV10": -2.4, "HSE06-D3(BJ)": -2.42, "rev-vdW-DF2": -2.01, "RPBE": -0.69, "ωB97M-V": -2.59}, {"member": "2", "note": "[Y with 1 acnac, 1 H] + Hacnac → [Y with 2 acnac, 2 H]. With 2 acnac, 1 of the surface's own O has changed site. That state's energy includes this, on which the methods can differ much. acnac is 4-iminopent-2-en-2-olate. By a learned potential, the surface with 1 acnac on its Y atom and 1 H on its O atoms is metastable by about 0.6 eV.", "r²SCAN+rVV10": -2.27, "HSE06-D3(BJ)": -2.29, "rev-vdW-DF2": -1.97, "RPBE": -0.76, "ωB97M-V": -2.42}, {"member": "3", "note": "One of its states wasn't found as a sound minimum, though it may have one."}], "agreement": {"margin": 0.03, "all methods but RPBE": {"on_each_member's_sign": {"agree": 2, "disagree": 0}, "on_each_pair's_order": {"agree": 1, "disagree": 0}}, "all methods": {"on_each_member's_sign": {"agree": 2, "disagree": 0}, "on_each_pair's_order": {"agree": 0, "disagree": 1}}, "HSE06-D3(BJ) against r²SCAN+rVV10": {"on_each_member's_sign": {"agree": 2, "disagree": 0}, "on_each_pair's_order": {"agree": 1, "disagree": 0}, "mean_difference": -0.02, "mean_absolute_difference_as_percent_of_the_mean_size": 0.9, "mean_absolute_difference_in_changes_between_members_as_percent_of_their_mean_size": 0.0}, "rev-vdW-DF2 against r²SCAN+rVV10": {"on_each_member's_sign": {"agree": 2, "disagree": 0}, "on_each_pair's_order": {"agree": 1, "disagree": 0}, "mean_difference": 0.345, "mean_absolute_difference_as_percent_of_the_mean_size": 14.8, "mean_absolute_difference_in_changes_between_members_as_percent_of_their_mean_size": 69.2}, "ωB97M-V against r²SCAN+rVV10": {"on_each_member's_sign": {"agree": 2, "disagree": 0}, "on_each_pair's_order": {"agree": 1, "disagree": 0}, "mean_difference": -0.17, "mean_absolute_difference_as_percent_of_the_mean_size": 7.3, "mean_absolute_difference_in_changes_between_members_as_percent_of_their_mean_size": 30.8}, "RPBE against r²SCAN+rVV10": {"on_each_member's_sign": {"agree": 2, "disagree": 0}, "on_each_pair's_order": {"agree": 0, "disagree": 1}, "mean_difference": 1.61, "mean_absolute_difference_as_percent_of_the_mean_size": 69.0, "mean_absolute_difference_in_changes_between_members_as_percent_of_their_mean_size": 153.8}}}]}